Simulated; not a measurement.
{"series": "The ions of VOₙ(OH), in the gas", "what_changes": "the number of O ligands, n", "about": "These values are gathered from the members' own records, and the series may have further members that aren't given here. A pair of members is compared in the methods that have both. The methods disagree on it if two put it in opposite orders, each by more than any stated margin, and it's otherwise too close to tell if one is within that margin. Signs are counted likewise. A percentage is null where the mean size is within the margin. Agreement between methods doesn't show that they're right.", "quantities": [{"quantity": "the vertical ionisation energy, in eV", "methods_and_checks": ["Single points in PySCF, in a triple-zeta basis with diffuse functions (quadruple zeta for CCSD(T)), on ωB97X-D3(BJ) structures, with a shared spin–orbit shift and, unless the value is vertical, zero-point energy. A member may never have been made. The check that follows covers only the members that are marked as within it. On 24 measured vertical ionisation energies of transition metals' compounds (d⁰ and d¹⁰ halides and oxides, metallocenes and two carbonyls), ωB97M-V is off by a mean of 0.22 eV (2.3%), which passes the limit of 5% that was set beforehand, as do its trends."], "members": [{"member": "V(OH)", "ωB97M-V": 6.86, "PBE0-D3(BJ)": 7.02, "r²SCAN-D4": 7.1, "B2GP-PLYP-D3(BJ)": 6.85, "CCSD(T)": 6.93}, {"member": "VO(OH)", "note": "In the reference determinant of B2GP-PLYP-D3(BJ), VO(OH)⁺ at the neutral's structure is a mixture of spins (⟨S²⟩ is 1.22, against 0.75 for a pure doublet), which makes B2GP-PLYP-D3(BJ) less sure. In B2GP-PLYP-D3(BJ), VO(OH)⁺ at the neutral's structure slid away from the electronic state that it started in.", "ωB97M-V": 8.83, "PBE0-D3(BJ)": 8.77, "r²SCAN-D4": 8.38, "B2GP-PLYP-D3(BJ)": 9.23, "CCSD(T)": 8.49}, {"member": "VO2(OH)", "note": "The double hybrid lies 0.90 eV outside the other functionals' range for this value. Either side may be wrong, as where one determinant describes a species badly. In the reference determinant of CCSD(T), VO2(OH)⁺ at the neutral's structure is a mixture of spins (⟨S²⟩ is 0.95, against 0.75 for a pure doublet), which makes CCSD(T) and B2GP-PLYP-D3(BJ) less sure.", "ωB97M-V": 11.28, "PBE0-D3(BJ)": 11.08, "r²SCAN-D4": 10.94, "B2GP-PLYP-D3(BJ)": 12.18, "CCSD(T)": 11.39}], "agreement": {"margin": 0.05, "all methods": {"on_each_member's_sign": {"agree": 3, "disagree": 0}, "on_each_pair's_order": {"agree": 3, "disagree": 0}}, "PBE0-D3(BJ) against ωB97M-V": {"on_each_member's_sign": {"agree": 3, "disagree": 0}, "on_each_pair's_order": {"agree": 3, "disagree": 0}, "mean_difference": -0.0333, "mean_absolute_difference_as_percent_of_the_mean_size": 1.6, "mean_absolute_difference_in_changes_between_members_as_percent_of_their_mean_size": 8.1}, "r²SCAN-D4 against ωB97M-V": {"on_each_member's_sign": {"agree": 3, "disagree": 0}, "on_each_pair's_order": {"agree": 3, "disagree": 0}, "mean_difference": -0.183, "mean_absolute_difference_as_percent_of_the_mean_size": 3.8, "mean_absolute_difference_in_changes_between_members_as_percent_of_their_mean_size": 15.6}, "B2GP-PLYP-D3(BJ) against ωB97M-V": {"on_each_member's_sign": {"agree": 3, "disagree": 0}, "on_each_pair's_order": {"agree": 3, "disagree": 0}, "mean_difference": 0.43, "mean_absolute_difference_as_percent_of_the_mean_size": 4.9, "mean_absolute_difference_in_changes_between_members_as_percent_of_their_mean_size": 20.6}, "CCSD(T) against ωB97M-V": {"on_each_member's_sign": {"agree": 3, "disagree": 0}, "on_each_pair's_order": {"agree": 3, "disagree": 0}, "mean_difference": -0.0533, "mean_absolute_difference_as_percent_of_the_mean_size": 1.9, "mean_absolute_difference_in_changes_between_members_as_percent_of_their_mean_size": 10.2}}}, {"quantity": "the adiabatic ionisation energy, in eV", "methods_and_checks": ["Single points in PySCF, in a triple-zeta basis with diffuse functions (quadruple zeta for CCSD(T)), on ωB97X-D3(BJ) structures, with a shared spin–orbit shift and, unless the value is vertical, zero-point energy. A member may never have been made. Each ion has the lowest form that any start reached. Other isomers weren't searched for, and may lie lower. The check that follows covers only the members that are marked as within it. On 23 measured adiabatic ionisation energies of transition metals' compounds (small oxides, carbonyls, Cp compounds and three monofluorides), ωB97M-V is off by a mean of 0.22 eV (2.9%), which passes the limit of 5% that was set beforehand, as do its trends."], "members": [{"member": "V(OH)", "ωB97M-V": 6.73, "PBE0-D3(BJ)": 6.88, "r²SCAN-D4": 6.95, "B2GP-PLYP-D3(BJ)": 6.73, "CCSD(T)": 6.78}, {"member": "VO(OH)", "note": "In r²SCAN-D4, VO(OH)⁺ slid away from the electronic state that it started in.", "ωB97M-V": 8.17, "PBE0-D3(BJ)": 8.12, "r²SCAN-D4": 7.74, "B2GP-PLYP-D3(BJ)": 7.81, "CCSD(T)": 7.93}, {"member": "VO2(OH)", "note": "The double hybrid lies 0.72 eV outside the other functionals' range for this value. Either side may be wrong, as where one determinant describes a species badly. In the reference determinant of B2GP-PLYP-D3(BJ), VO2(OH)⁺ is a mixture of spins (⟨S²⟩ is 1.07, against 0.75 for a pure doublet), which makes B2GP-PLYP-D3(BJ) less sure.", "ωB97M-V": 10.67, "PBE0-D3(BJ)": 10.53, "r²SCAN-D4": 10.43, "B2GP-PLYP-D3(BJ)": 11.39, "CCSD(T)": 10.77}], "agreement": {"margin": 0.05, "all methods": {"on_each_member's_sign": {"agree": 3, "disagree": 0}, "on_each_pair's_order": {"agree": 3, "disagree": 0}}, "PBE0-D3(BJ) against ωB97M-V": {"on_each_member's_sign": {"agree": 3, "disagree": 0}, "on_each_pair's_order": {"agree": 3, "disagree": 0}, "mean_difference": -0.0133, "mean_absolute_difference_as_percent_of_the_mean_size": 1.3, "mean_absolute_difference_in_changes_between_members_as_percent_of_their_mean_size": 7.4}, "r²SCAN-D4 against ωB97M-V": {"on_each_member's_sign": {"agree": 3, "disagree": 0}, "on_each_pair's_order": {"agree": 3, "disagree": 0}, "mean_difference": -0.15, "mean_absolute_difference_as_percent_of_the_mean_size": 3.5, "mean_absolute_difference_in_changes_between_members_as_percent_of_their_mean_size": 16.5}, "B2GP-PLYP-D3(BJ) against ωB97M-V": {"on_each_member's_sign": {"agree": 3, "disagree": 0}, "on_each_pair's_order": {"agree": 3, "disagree": 0}, "mean_difference": 0.12, "mean_absolute_difference_as_percent_of_the_mean_size": 4.2, "mean_absolute_difference_in_changes_between_members_as_percent_of_their_mean_size": 27.4}, "CCSD(T) against ωB97M-V": {"on_each_member's_sign": {"agree": 3, "disagree": 0}, "on_each_pair's_order": {"agree": 3, "disagree": 0}, "mean_difference": -0.03, "mean_absolute_difference_as_percent_of_the_mean_size": 1.5, "mean_absolute_difference_in_changes_between_members_as_percent_of_their_mean_size": 8.6}}}, {"quantity": "the adiabatic electron affinity, in eV", "methods_and_checks": ["Single points in PySCF, in a triple-zeta basis with diffuse functions (quadruple zeta for CCSD(T)), on ωB97X-D3(BJ) structures, with a shared spin–orbit shift and, unless the value is vertical, zero-point energy. A member may never have been made. Each ion has the lowest form that any start reached. Other isomers weren't searched for, and may lie lower. The check that follows covers only the members that are marked as within it. On 36 measured adiabatic electron affinities of transition metals' compounds (mostly oxides and carbonyls, with only two halides), ωB97M-V is off by a mean of 0.20 eV (9.8%), which passes the limit of 12% that was set beforehand, as do its trends."], "members": [{"member": "V(OH)", "ωB97M-V": 0.76, "PBE0-D3(BJ)": 0.57, "r²SCAN-D4": 0.51, "B2GP-PLYP-D3(BJ)": 0.71, "CCSD(T)": 0.86}, {"member": "VO(OH)", "ωB97M-V": 1.21, "PBE0-D3(BJ)": 1.35, "r²SCAN-D4": 1.5, "B2GP-PLYP-D3(BJ)": 1.19, "CCSD(T)": 1.33}, {"member": "VO2(OH)", "ωB97M-V": 2.61, "PBE0-D3(BJ)": 2.51, "r²SCAN-D4": 2.32, "B2GP-PLYP-D3(BJ)": 1.91, "CCSD(T)": 2.34}], "agreement": {"margin": 0.05, "all methods": {"on_each_member's_sign": {"agree": 3, "disagree": 0}, "on_each_pair's_order": {"agree": 3, "disagree": 0}}, "PBE0-D3(BJ) against ωB97M-V": {"on_each_member's_sign": {"agree": 3, "disagree": 0}, "on_each_pair's_order": {"agree": 3, "disagree": 0}, "mean_difference": -0.05, "mean_absolute_difference_as_percent_of_the_mean_size": 9.4, "mean_absolute_difference_in_changes_between_members_as_percent_of_their_mean_size": 17.8}, "r²SCAN-D4 against ωB97M-V": {"on_each_member's_sign": {"agree": 3, "disagree": 0}, "on_each_pair's_order": {"agree": 3, "disagree": 0}, "mean_difference": -0.0833, "mean_absolute_difference_as_percent_of_the_mean_size": 18.1, "mean_absolute_difference_in_changes_between_members_as_percent_of_their_mean_size": 31.4}, "B2GP-PLYP-D3(BJ) against ωB97M-V": {"on_each_member's_sign": {"agree": 3, "disagree": 0}, "on_each_pair's_order": {"agree": 3, "disagree": 0}, "mean_difference": -0.257, "mean_absolute_difference_as_percent_of_the_mean_size": 16.8, "mean_absolute_difference_in_changes_between_members_as_percent_of_their_mean_size": 36.8}, "CCSD(T) against ωB97M-V": {"on_each_member's_sign": {"agree": 3, "disagree": 0}, "on_each_pair's_order": {"agree": 3, "disagree": 0}, "mean_difference": -0.0167, "mean_absolute_difference_as_percent_of_the_mean_size": 10.7, "mean_absolute_difference_in_changes_between_members_as_percent_of_their_mean_size": 21.1}}}, {"quantity": "the peak of the total cross section for ionisation by electrons, in Å²", "methods_and_checks": ["The binary-encounter-Bethe (BEB) model, on PySCF's Hartree–Fock orbitals with its threshold moved to DFT's ionisation energy, or on G₀W₀'s levels from ωB97X-D3(BJ). Both have core potentials beyond Ne. On 1 measured peak cross section of a transition metal's compound, BEB on Hartree–Fock's levels is off by 0.30 Å² (2.0%), but that is too few to judge."], "members": [{"member": "V(OH)", "BEB on Hartree–Fock's levels": 5.91, "BEB on G₀W₀'s levels": 7.22}, {"member": "VO(OH)", "BEB on Hartree–Fock's levels": 7.15, "BEB on G₀W₀'s levels": 8.07}, {"member": "VO2(OH)", "BEB on Hartree–Fock's levels": 7.32, "BEB on G₀W₀'s levels": 8.59}], "agreement": {"BEB on G₀W₀'s levels against BEB on Hartree–Fock's levels": {"on_each_member's_sign": {"agree": 3, "disagree": 0}, "on_each_pair's_order": {"agree": 3, "disagree": 0}, "mean_difference": 1.17, "mean_absolute_difference_as_percent_of_the_mean_size": 17.2, "mean_absolute_difference_in_changes_between_members_as_percent_of_their_mean_size": 27.7}}}, {"quantity": "the mean static electronic polarisability, in Å³", "methods_and_checks": ["ωB97M-V without its VV10 term, in PySCF, with all electrons in x2c-TZVPPall and diffuse functions. The polarisability is the electronic part alone, from the dipole in small static fields. The check that follows covers only the members that are marked as within it. On 16 measured polarisabilities (of hydrides, halides, three metallocenes and OsO4), ωB97M-V is off by a mean of 0.31 Å³ (3.6%), which passes the limit of 6% that was set beforehand, as do its trends."], "members": [{"member": "V(OH)", "ωB97M-V": 12.0}, {"member": "VO(OH)", "ωB97M-V": 5.61}, {"member": "VO2(OH)", "ωB97M-V": 6.12}]}]}